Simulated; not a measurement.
{"formula": "Tl3La2AcTe6", "space_group": "C2/m", "property": "relaxed structure and formation energy", "method": {"name": "r²SCAN+rVV10", "program": "our DFT code", "known_error": "On compounds with a large volume per atom in our tests, it missed measured formation enthalpies by 0.06 eV per atom and volumes by 1.7% on average."}, "notes": ["A learned potential took the relaxation's first steps, and DFT finished it. No distortion of lower symmetry was looked for, except any that an order of spins or orbitals brings, so the crystal may be unstable against one.", "The values with spin–orbit coupling rest on a further run, with no atom moved. All the others leave it out. In our tests on six compounds, our DFT code and VASP differed by 0.01 eV per atom on average in the coupling's effect on the formation energy.", "The hull is built from a list of measured and predicted phases of these elements, in the same method. Most of those were relaxed by a learned potential and then loosely by DFT, which in a few left the potential's cell as it was.", "Without spin–orbit coupling, which lowers free atoms of Tl, Pb, Bi and Po, the cohesive energy is too high.", "A label such as Tl1 counts that element's sites, in the structure's order.", "Our list of phases has no other structure of this formula, so none was compared.", "Actinium has no stable isotope, so this crystal is radioactive.", "The gap in r²SCAN+rVV10 is typically 20 to 30% too narrow, by our tests."], "values": {"formation_energy_eV_per_atom": -1.321, "energy_above_hull_meV_per_atom": 10, "cohesive_energy_eV_per_atom": 4.19, "band_gap_eV": 1.29, "gap_is_direct": false, "least_direct_gap_eV": 1.85, "density_g_per_cm3": 6.83, "volume_Å3_per_atom": 38.13, "magnetic_order": "none", "formation_energy_with_spin_orbit_eV_per_atom": -1.283, "band_gap_with_spin_orbit_eV": 1.2, "least_direct_gap_with_spin_orbit_eV": 1.7, "dimensions_of_bonding": 3, "is_polar": false, "nearest_neighbours_Å": {"La–Te": 3.24, "Ac–Te": 3.31, "Tl–Te": 3.44}, "neighbours": {"Tl1": "6 Te (2 at 3.44 and 4 at 3.50 Å) [TlTe₆ octahedron, angles 84 to 96°]", "Tl2": "6 Te (2 at 3.44, 2 at 3.49 and 2 at 3.50 Å) [TlTe₆ octahedron, angles 84 to 97°]", "La": "6 Te at 3.24 Å [LaTe₆ octahedron]", "Ac": "6 Te (2 at 3.31 and 4 at 3.32 Å) [AcTe₆ octahedron]", "Te1": "2 La at 3.24 Å, 1 Ac at 3.31 Å and 3 Tl (1 at 3.44 and 2 at 3.49 Å)", "Te2": "2 La at 3.24 Å, 1 Ac at 3.32 Å and 3 Tl (1 at 3.44 and 2 at 3.50 Å)"}, "lowest_mixture_of_other_formulas": [{"formula": "TlLaTe2", "space_group": "R-3m", "share_of_atoms": 0.633, "formation_energy_eV_per_atom": -1.321, "structure_is_by_analogy": true}, {"formula": "TlAc5Te8", "space_group": "I-4", "share_of_atoms": 0.233, "formation_energy_eV_per_atom": -1.781, "structure_is_by_analogy": true}, {"formula": "Tl9LaTe6", "space_group": "I4/m", "share_of_atoms": 0.133, "formation_energy_eV_per_atom": -0.597, "structure_is_from": "the Materials Project"}], "energy_above_that_mixture_meV_per_atom": 10}, "structure": {"cell": {"a": 8.113, "b": 14.047, "c": 8.474, "beta": 108.6}, "sites": [["Tl", "2a", 0, 0, 0], ["Tl", "4g", 0, 0.3353, 0], ["La", "4h", 0, 0.167, 0.5], ["Ac", "2d", 0, 0.5, 0.5], ["Te", "4i", 0.2343, 0, 0.7264], ["Te", "8j", 0.2467, 0.3296, 0.7286]], "relaxed_in": "r²SCAN+rVV10", "before_relaxation": {"source": "a calculated one from the Alexandria database", "space_group": "C2/m", "cell": {"a": 8.173, "b": 14.153, "c": 8.583, "beta": 108.51}, "sites": [["Tl", "2a", 0, 0, 0], ["Tl", "4g", 0, 0.3348, 0], ["La", "4h", 0, 0.1669, 0.5], ["Ac", "2d", 0, 0.5, 0.5], ["Te", "4i", 0.2333, 0, 0.7228], ["Te", "8j", 0.2453, 0.3296, 0.7244]]}}, "notes_on_the_results": {"notes": ["Through its 6 Te, each Tl shares edges with 6 Tl, 4 La and 2 Ac, and corners with 4 La and 2 Ac. Through its 6 Te, La shares edges with 6 Tl, 3 La and 3 Ac, and corners with 6 Tl. Through its 6 Te, Ac shares edges with 6 Tl and 6 La, and corners with 6 Tl.", "The formation energy is relative to hcp Tl, double hcp La, fcc Ac and trigonal Te.", "No moments survive from a start with parallel spins.", "The band gap is indirect, from the zone-boundary point k = (0, 0, 0.5) to the zone-boundary point k = (0.5, 0.5, −0.5). The least direct gap lies at the zone-boundary point k = (0, 0, 0.5). Here k is in the reciprocal axes of the conventional cell."]}, "run_times": {"relaxation_and_ground_state": ["The learned potential PET-MAD, first guess at the structure, which DFT may not use (12 atoms): 10 s on 4 vCPUs (Intel Xeon).", "Our DFT code, r²SCAN+rVV10 single point, 2 runs (12 atoms): 72 s (16 k-points) and 2.0 min (3×3×3 k-mesh, spin-polarised) on 4 vCPUs (Intel Xeon).", "Our DFT code, r²SCAN+rVV10 relaxation, 2 runs (12 atoms): 33 s (100 k-points, 2 steps) and 1.8 min (3×3×3 k-mesh, 9 steps) on 16 vCPUs.", "Our DFT code, r²SCAN+rVV10 single point with band energies, 2 runs (12 atoms, 3×3×3 k-mesh): 15 s (bands at 56 k-points) and 23 s (bands at 75 k-points) on 16 vCPUs (AMD EPYC).", "Our DFT code, r²SCAN+rVV10 single point with band energies (12 atoms, 3×3×3 k-mesh, bands at 17 k-points): 1.7 min on 4 vCPUs (Intel Xeon).", "Our DFT code, r²SCAN+rVV10+SOC single point with band energies (12 atoms, 16 k-points, bands at 11 k-points): 94 s on 16 vCPUs (Intel Xeon).", "Together these used 94 vCPU-minutes."]}}